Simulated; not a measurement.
{"formula": "BaSr2Mn2Si4O14", "space_group": "C2", "property": "orbital make-up of the electronic states", "method": {"name": "r²SCAN+U (U = 1.7 eV on Mn), with Löwdin's projections of the states", "program": "our DFT code", "known_error": "In our tests on eleven compounds of Cr to Ni, VASP's U, which acts on other orbitals than our DFT code's, gave the d states 1 to 9 points more of the valence edge, in one made the lowest empty state another band's, and moved the d states' centre up by up to 0.4 eV and the anion's p down by up to 0.6 in the five where those were compared, while another choice of orbitals often changes a share by 10 to 60% of itself."}, "notes": ["Our DFT code projects the states on free atoms' orbitals, made orthogonal by Löwdin's method, and our own script averages over energy, so counts and shares are approximate.", "A shell's centre is the mean energy of the middle 80% of its filled states, over all its element's atoms, and its marks are the means around their 10% and 90% points. Its count includes its share of the bonds, so a formally empty shell has one too.", "What a shell has below the lowest energy that is counted, as in the 2s bands of N, O and F, is left out, so its count can be short.", "Energies are from the valence-band top, and states are counted down to −12 eV, or −17 for Ba 5p. A shell may have gaps between its marks, so its centre is a mean and needn't be a level. Weight in a distant band can pull a mark far out, and the centre too.", "The U lowers the filled states of the shell that it acts on and raises the empty ones, so these figures depend on its size.", "The shares of the highest filled and the lowest empty state are means over any states that are degenerate with them. Those within 0.3 eV can differ, since a flatter band nearby can outweigh that state.", "The rest of the states lies in shells that aren't named, such as most elements' outer s, or in no orbital, as between the atoms. Most metals' empty p shells aren't projected on, so their neighbours' counts and shares take in part of that weight.", "The empty d shells of Ba and Sr are projected on for the shares, and not for the counts.", "The d shells of Ba and Sr are wide enough to take in part of the neighbours' states, so their weight in the filled states can be too high.", "These states are calculated without spin–orbit coupling, which would split Ba 5p.", "The remaining notes are on the crystal's structure and ground state.", "In our tests on oxides, the gap in r²SCAN with a U missed measured ones by 0.5 eV on average, and was about as often too wide as too narrow.", "r²SCAN+U can choose the wrong magnetic order, or give one to a crystal that really has none."], "caution": "The crystal's structure or ground state is in some doubt; see the notes after the results.", "structure": {"cell": {"a": 14.664, "b": 7.789, "c": 5.165, "beta": 93.34}, "sites": [["Ba", "2a", 0, 0.0032, 0], ["Sr", "4c", 0.2039, 0.3246, 0.9814], ["Mn", "2a", 0, 0.53, 0], ["Mn", "2b", 0, 0.3365, 0.5], ["Si", "4c", 0.1309, 0.6532, 0.462], ["Si", "4c", 0.1742, 0.0303, 0.5142], ["O", "4c", 0.0599, 0.3533, 0.193], ["O", "4c", 0.0621, 0.7055, 0.221], ["O", "4c", 0.0966, 0.146, 0.6347], ["O", "4c", 0.099, 0.5141, 0.6688], ["O", "4c", 0.1623, 0.8306, 0.6237], ["O", "4c", 0.184, 0.0348, 0.2089], ["O", "4c", 0.2272, 0.5887, 0.33]], "relaxed_in": "r²SCAN+U (U = 1.7 eV on Mn)", "starting_structure": "a measured one from the Crystallography Open Database"}, "values": {"filled_shells": {"Ba 5p": {"electrons_per_atom": 5.9, "centre_eV": -10.98, "lower_mark_eV": -11.1, "upper_mark_eV": -9.7}, "Mn 3d": {"electrons_per_atom": 4.9, "centre_eV": -3.2, "lower_mark_eV": -5.4, "upper_mark_eV": -0.6}, "Si 3p": {"electrons_per_atom": 0.9, "centre_eV": -5.42, "lower_mark_eV": -8.1, "upper_mark_eV": -2.8}, "O 2p": {"electrons_per_atom": 5.2, "centre_eV": -3.52, "lower_mark_eV": -6.6, "upper_mark_eV": -1.5}}, "shares_within_0.3_eV_of_the_valence_band_top_percent": {"O 2p": 53, "Mn 3d": 40, "Si 3p": 1, "Sr 4d": 1, "the rest": 5}, "shares_within_0.3_eV_of_the_conduction_band_bottom_percent": {"Mn 3d": 54, "O 2p": 34, "Sr 4d": 2, "Si 3p": 1, "the rest": 10}, "shares_of_the_highest_filled_state_percent": {"O 2p": 63, "Mn 3d": 32, "Sr 4d": 1, "Si 3p": 1, "the rest": 4}, "shares_of_the_lowest_empty_state_percent": {"Mn 3d": 55, "O 2p": 31, "Sr 4d": 1, "Si 3p": 1, "the rest": 12}, "other_spins_edge_below_the_valence_band_top_eV": 0.69, "other_spins_edge_above_the_conduction_band_bottom_eV": 1.8, "top_and_bottom_have_opposite_spins": false}, "ground_state": {"method": "r²SCAN+U", "program": "our DFT code", "energy_above_hull_meV_per_atom": 0, "magnetic_order": "ferromagnetic", "kind_of_order_is_decided_in_this_method": false}, "notes_on_the_results": {"notes": ["The highest energy at which Ba 5p holds most of the states is −10.88 eV, and the next band begins 1.40 eV above that.", "The remaining notes are on the crystal's structure and ground state.", "The magnetic order is undecided, since the lowest states are too close to rank with confidence.", "The electrons with a U may settle in several states, and this is the lowest that a search found in this cell."]}, "run_times": {"this_property": ["Our DFT code, r²SCAN+U single point with density of states, 2 runs (23 atoms, 80 k-points, 704-point k-mesh for the density of states, spin-polarised): 2.4 to 3.6 min each on 16 vCPUs.", "Of these, the runs added for the analysis of the shells used 38 vCPU-minutes.", "Of these, the runs added for the analysis of the band edges used 57 vCPU-minutes."]}}